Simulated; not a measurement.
{"formula": "Ag2RuO4", "space_group": "C2/m", "property": "electric field gradients and quadrupole couplings", "method": {"name": "r²SCAN", "program": "dft", "known_error": "In our tests on 74 crystals, 83 quadrupole couplings of various elements lay typically 10% from the measured ones, and within 25% four times in five, though small ones can be far off."}, "notes": ["The gradients are for atoms at rest. Vzz is the tensor's principal value of largest size. A coupling is the size of eQVzz/h, for the isotope's tabulated quadrupole moment Q (Stone, IAEA, INDC(NDS)-0833, 2021). A site's number counts its element's sites in the structure's order.", "The remaining notes are on the crystal's structure and ground state.", "r²SCAN puts Cu's and Ag's filled d levels too high, so such a compound's gap is typically 0.8 to 1.5 eV too narrow, and can close."], "caution": "Some of these results are doubtful; see the notes after them.", "values": {"sites": {"Ag": {"Vzz_1e21_V_per_m2": -10.6, "asymmetry": 0.33}, "Ru": {"Vzz_1e21_V_per_m2": 7.18, "asymmetry": 0.82, "isotope": "101Ru", "quadrupole_coupling_size_MHz": 79.9, "highest_NQR_line_MHz": 21.8}, "O1": {"Vzz_1e21_V_per_m2": 3.57, "asymmetry": 0.23, "Vzz_axis": "at 81° to its shortest bond (to Ru)", "isotope": "17O", "quadrupole_coupling_size_MHz": 2.21, "highest_NQR_line_MHz": 0.656}, "O2": {"Vzz_1e21_V_per_m2": -7.06, "asymmetry": 0.16, "Vzz_axis": "at 83° to its shortest bond (to Ru)", "isotope": "17O", "quadrupole_coupling_size_MHz": 4.37, "highest_NQR_line_MHz": 1.3}}}, "structure": {"cell": {"a": 12.192, "b": 3.055, "c": 5.128, "beta": 112.44}, "sites": [["Ag", "4i", 0.3072, 0, 0.3383], ["Ru", "2a", 0, 0, 0], ["O", "4i", 0.1439, 0, 0.9707], ["O", "4i", 0.4486, 0, 0.7349]], "relaxed_in": "r²SCAN", "starting_structure": "a guess, made by putting other elements into another crystal's structure, and relaxing or resizing it with learned potentials"}, "ground_state": {"method": "r²SCAN", "program": "dft", "energy_above_hull_meV_per_atom": 20, "magnetic_order": "none"}, "notes_on_the_results": {"notes": ["By Löwdin's projections, O1's p orbital along the axis of Vzz holds 1.57 electrons, and the two across it 1.63 each on average; O2's p orbital along the axis of Vzz holds 1.73 electrons, and the two across it 1.59 each on average. These counts move charge from anions to cations, so they compare only between sites with like neighbours, and to about 0.03 electron. In our tests an imbalance of under 0.2 electron followed the gradient poorly.", "At Ag and Ru, a coarser mesh of k-points may change the gradient by up to a quarter, or by 0.04 × 10²¹ V/m² where it is small.", "Where the asymmetry is near 1, Vzz's sign and axis say little."]}, "run_times": {"this_property": ["r²SCAN single point with electric field gradients, 2 runs (7 atoms): 14 s (2,496 k-points) and 23 s (5,120 k-points) on 16 vCPUs (AMD EPYC).", "r²SCAN single point (7 atoms, 1,080 k-points): 8 s on 16 vCPUs (AMD EPYC).", "Together these used 12 vCPU-minutes."]}}